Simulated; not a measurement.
{"formula": "TaNi4Ga3", "space_group": "R-3m", "property": "orbital make-up of the electronic states", "method": {"name": "r²SCAN, with Löwdin's projections of the states", "program": "our DFT code", "known_error": "In our tests on 61 crystals, our DFT code and VASP agreed within 0.05 eV on a centre and 1 point on a share nine times in ten, but another choice of orbitals often changes a share by 10 to 60% of itself, and typically moves a centre by 0.1 eV, or by 0.3 for an early metal's d and 0.7 for a metal's p."}, "notes": ["Our DFT code projects the states on free atoms' orbitals, made orthogonal by Löwdin's method, and our own script averages over energy, so counts and shares are approximate.", "A shell's centre is the mean energy of the middle 80% of its filled states, over all its element's atoms, and its marks are the means around their 10% and 90% points. Its count includes its share of the bonds, so a formally empty shell has one too.", "Energies are from the Fermi level, and states are counted down to −12 eV, or −17 for Ta 5d, Ga 4s and Ga 4p. A shell may have gaps between its marks, so its centre is a mean and needn't be a level. Weight in a distant band can pull a mark far out, and the centre too.", "Densities of states are of both spins, and are converged to about 5%, except beside narrow peaks and in dips. Those at the Fermi level are averaged over about 0.1 eV, so beside a steep edge they take in its tail.", "The rest of the states lies in shells that aren't named, such as most elements' outer s, or in no orbital, as between the atoms. Most metals' empty p shells aren't projected on, so their neighbours' counts and shares take in part of that weight.", "These states are calculated without spin–orbit coupling, which would split Ta 5d."], "values": {"filled_shells": {"Ta 5d": {"electrons_per_atom": 4.1, "centre_eV": -3.33, "lower_mark_eV": -6.4, "upper_mark_eV": -0.5}, "Ni 3d": {"electrons_per_atom": 8.9, "centre_eV": -2.34, "lower_mark_eV": -3.9, "upper_mark_eV": -0.9}, "Ga 4s": {"electrons_per_atom": 1.1, "centre_eV": -7.76, "lower_mark_eV": -10.4, "upper_mark_eV": -3.8}, "Ga 4p": {"electrons_per_atom": 2.5, "centre_eV": -4.37, "lower_mark_eV": -8.5, "upper_mark_eV": -1.2}}, "states_at_the_fermi_level_per_eV_per_atom": 0.54, "mean_states_per_eV_per_atom_in_ranges_from_the_fermi_level": {"−1.5 to 0 eV": 0.66, "−0.3 to 0 eV": 0.64, "0 to 0.3 eV": 0.45, "0 to 1.5 eV": 0.41}, "shares_at_the_fermi_level_percent": {"Ni 3d": 49, "Ta 5d": 23, "Ga 4p": 18, "Ga 4s": 3, "the rest": 7}, "states_at_the_fermi_level_per_eV_per_atom_of_its_element": {"Ta 5d": 0.98, "Ni 3d": 0.53, "Ga 4s": 0.037, "Ga 4p": 0.26}}, "structure": {"cell": {"a": 4.122, "c": 20.488}, "sites": [["Ta", "3a", 0, 0, 0], ["Ni", "6c", 0, 0, 0.1256], ["Ni", "6c", 0, 0, 0.3807], ["Ga", "3b", 0, 0, 0.5], ["Ga", "6c", 0, 0, 0.2524]], "relaxed_in": "r²SCAN", "starting_structure": "a calculated one from the Alexandria database"}, "ground_state": {"method": "r²SCAN", "program": "our DFT code", "energy_above_hull_meV_per_atom": 76, "magnetic_order": "none"}, "notes_on_the_results": {"notes": ["Within 1.5 eV of the Fermi level the density of states, per eV and atom and averaged over about 0.1 eV, is highest (1.13) at the lower end of that range. Within 1.5 eV of the Fermi level it is lowest (0.24) at +1.00 eV."]}, "run_times": {"this_property": ["Our DFT code, r²SCAN single point with density of states (8 atoms, 10×10×10 k-mesh, 19×19×19 k-mesh for the density of states): 44 s on 16 vCPUs (Intel Xeon)."]}}